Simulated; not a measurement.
{"material": "amorphous SiO₂/largely crystalline HfO₂ with an oxide layer of 50% Be and 50% Tm", "family": "dipole layers between amorphous silica and largely crystalline hafnia", "design": {"dopant": "Be", "codopant": "Tm", "share": 50}, "added_cations_1e14_per_cm2": {"Be": 3.63, "Tm": 3.63}, "method": "Learned potentials made this structure. NEP89 quenched the two films, and PET-MAD relaxed them, and then, with every mass set to 25 u, melted the middle of the stack at 5000 K, held it at 3200 K for 4.5 ps, cooled it to 1400 K in 9 ps and then to 100 K, and relaxed it. r²SCAN in our DFT code at 500 eV (PAW, Γ point, dipole correction) then relaxed it for up to 12 steps, towards 0.12 eV/Å. Atoms tagged 0 stayed where the potentials put them, and those tagged 2 moved as one body. The undoped stacks' and crystalline oxides' values were calculated beforehand in our DFT code, with the same PAW files. A threshold shift is the vacuum step of a blank, which is the same stack with a layer of HfO₂, less this stack's. The learned potential is poor for open 4f shells, so it melted Lu in place of Tm, and only the DFT relaxation tells the two apart. There Tm is trivalent, with its 4f electrons held in the core, so their levels are left out of the gap.", "check_against_measurements": "This method missed its check: for six elements, differences between mean shifts were 0.32 V off, where 0.25 was allowed and predicting no change gives 0.44. That supports a large change's direction, and not its size. The other quantities are unchecked. No measured shift was compared for Be. No measured shift was compared for Tm.", "limits": "There is no silicon channel, gate metal or fixed charge, and the layer was put at the interface by hand. The potentials have no explicit long-range electrostatics. PET-MAD's energies favour large dipoles more than r²SCAN's do, so it probably exaggerates differences between layers. The slab's free faces can set its gap. The melt's height is fixed by an assumed volume for each oxide, which the added thickness mostly repeats.", "note": "This is one small glass. Its step scatters from glass to glass by 0.6 to 1.2 V, depending on the layer, so only the mean of many is a prediction. A state's shares are as our DFT code divides it among the atoms, and another division would give other shares.", "caution": "Some of these results are doubtful; see the notes after them.", "zero_of_the_shifts": "The blank only adds HfO₂ to HfO₂, which should shift nothing, yet its vacuum step lies 0.26 ± 0.05 V from that of the stack with no layer, for an unknown cause. So the zero of these shifts is unsure by about that much, and those from the blank were mostly more negative than the measured ones. This layer's mean shift is negative from the blank and positive from the stack with no layer, so the calculation doesn't show which way it moves a threshold.", "threshold_shift_of_all_cells_V": {"mean": -0.06, "standard_error": 0.083, "cells": 127, "mean_from_the_stack_with_no_layer": 0.203}, "r2SCAN": {"vacuum_step_hafnia_less_silica_eV": -0.598, "slab_gap_eV": 4.158, "highest_filled_state_shares": {"O": 0.96, "Si": 0.0, "Hf": 0.04, "Tm": 0.0, "Be": 0.0}, "lowest_empty_state_shares": {"O": 0.57, "Si": 0.1, "Hf": 0.1, "Tm": 0.21, "Be": 0.02}, "threshold_shift_V": -1.047, "largest_force_left_eV_per_angstrom": 0.045, "dopants": {"Be": {"effective_coordination_number": 3.36, "oxygen_bond_angstrom": 1.61, "share_of_its_oxygens_on_Si": 0.23, "share_of_its_oxygens_on_Hf": 0.77}, "Tm": {"effective_coordination_number": 4.8, "oxygen_bond_angstrom": 2.235, "share_of_its_oxygens_on_Si": 0.33, "share_of_its_oxygens_on_Hf": 0.72}}, "Si_O_Si_bridges": 45, "oxygens_on_one_Si": 6, "O_O_bonds": 0}, "structure_from_the_learned_potentials": {"cell_angstrom": [10.5, 10.5, 28.0], "elements": "O Si Si O O Si Si O O Si O O Si O O O O O Si O O O O O O O O O Si O O Si O O O Si Si O O O Si O O O Si O O Si O O Si Si Si O Si O O O O Si O O Si Si Si O Si Si O O O O O O Hf O Hf Hf O O O O Hf Hf O Hf O O O O O O Hf Hf O O Hf Hf O O Hf O O Hf Hf O O O O Hf Hf O O Hf O O Hf O O O O O Hf O O Hf O Hf O Hf O O O O Hf O O O Hf O O O O Hf O O Tm Be Tm O Tm O O Be Be O O O Tm O Be O", "tags": "011101000001011010001111010101010000000011110111101000111001010111011001112211222121221112221211221122122221111211211122121212111222221211221121111111111111111111", "positions_angstrom": [[0.079, 10.281, 7.531], [7.35, 4.375, 11.495], [8.897, 6.808, 12.405], [1.056, 3.765, 9.693], [1.404, 2.57, 7.328], [6.512, 3.554, 8.875], [5.028, 10.358, 6.896], [2.867, 2.865, 5.217], [10.083, 4.404, 7.551], [9.795, 4.608, 5.94], [2.537, 8.238, 8.3], [7.566, 3.448, 10.133], [1.362, 2.436, 5.706], [6.404, 9.872, 10.727], [3.836, 0.653, 10.348], [9.0, 10.304, 5.372], [8.599, 5.372, 11.679], [5.268, 10.115, 8.475], [1.043, 3.939, 8.127], [8.203, 4.44, 5.588], [8.524, 9.252, 9.238], [8.083, 7.992, 11.611], [0.166, 2.694, 11.74], [0.745, 9.135, 9.914], [4.459, 1.349, 6.592], [0.12, 0.304, 12.217], [0.972, 0.906, 5.316], [4.043, 8.783, 10.816], [0.024, 10.211, 5.894], [1.648, 5.022, 11.988], [4.045, 9.175, 6.363], [4.343, 2.185, 10.742], [6.815, 3.069, 7.372], [0.403, 8.743, 5.373], [2.076, 5.134, 7.733], [9.358, 0.05, 8.584], [3.682, 5.298, 7.954], [0.218, 3.483, 5.179], [10.279, 6.094, 5.49], [7.656, 1.917, 5.253], [5.707, 6.049, 9.789], [2.377, 7.752, 12.263], [7.132, 3.423, 12.776], [2.936, 2.855, 11.198], [0.621, 7.326, 6.113], [4.118, 5.693, 9.509], [2.011, 2.874, 13.924], [4.924, 9.91, 10.05], [6.364, 7.535, 9.679], [2.228, 7.192, 5.902], [6.799, 1.803, 12.772], [4.264, 2.882, 6.063], [7.805, 0.562, 6.117], [8.265, 0.832, 7.663], [9.684, 1.363, 11.395], [5.155, 2.839, 9.502], [6.422, 5.16, 8.645], [6.435, 10.212, 6.113], [4.238, 3.925, 7.321], [1.368, 6.59, 11.591], [4.31, 6.599, 7.201], [1.337, 6.629, 9.984], [3.308, 7.849, 6.911], [1.458, 3.579, 11.235], [1.111, 7.893, 8.972], [9.749, 1.065, 9.801], [7.058, 3.302, 5.801], [7.428, 8.658, 10.292], [6.043, 5.358, 11.235], [5.545, 3.432, 5.184], [0.199, 7.421, 7.697], [8.164, 1.275, 11.978], [9.062, 5.427, 16.943], [2.13, 7.44, 18.242], [4.307, 3.796, 21.295], [0.425, 3.799, 22.77], [0.295, 0.638, 17.132], [2.365, 8.444, 14.559], [5.723, 5.551, 20.812], [3.193, 5.546, 21.007], [2.867, 0.295, 22.818], [10.472, 7.102, 12.165], [6.971, 2.046, 22.396], [8.408, 5.679, 18.686], [8.444, 5.547, 21.007], [6.972, 9.045, 22.396], [10.232, 0.031, 15.313], [9.889, 9.139, 17.301], [4.402, 7.358, 19.067], [8.116, 7.295, 22.819], [5.676, 3.799, 22.767], [5.72, 2.049, 20.81], [3.631, 9.096, 18.033], [1.722, 9.044, 22.397], [9.588, 7.224, 19.207], [9.494, 2.318, 17.01], [1.722, 5.545, 22.398], [4.308, 7.297, 21.297], [9.582, 0.472, 19.052], [2.31, 10.387, 13.56], [1.722, 2.046, 22.395], [0.426, 0.299, 22.769], [9.197, 3.864, 19.271], [9.559, 3.796, 21.295], [9.558, 7.298, 21.296], [0.425, 7.301, 22.772], [0.471, 2.05, 20.812], [4.829, 2.047, 16.71], [2.753, 6.518, 14.67], [9.156, 3.906, 15.593], [3.364, 5.539, 18.47], [3.194, 9.045, 21.007], [3.297, 9.366, 16.048], [8.406, 2.117, 18.688], [8.117, 0.295, 22.818], [8.726, 6.742, 13.98], [5.606, 3.999, 16.368], [4.163, 3.757, 19.118], [2.866, 7.293, 22.82], [3.193, 2.048, 21.006], [2.304, 4.771, 17.04], [8.444, 9.047, 21.007], [2.198, 4.715, 15.061], [2.868, 3.796, 22.821], [7.913, 9.085, 15.745], [9.557, 0.297, 21.294], [4.256, 0.229, 19.088], [5.249, 1.931, 18.653], [5.528, 8.729, 17.152], [4.307, 0.297, 21.295], [5.675, 0.301, 22.768], [0.473, 5.551, 20.813], [8.444, 2.047, 21.006], [5.675, 7.3, 22.771], [0.598, 8.519, 18.763], [0.472, 9.05, 20.811], [4.527, 8.509, 13.613], [4.137, 3.832, 15.008], [6.972, 5.545, 22.397], [5.722, 9.05, 20.813], [7.058, 7.1, 18.393], [6.757, 3.373, 18.124], [8.118, 3.795, 22.82], [0.641, 1.347, 14.04], [6.33, 0.913, 14.052], [1.717, 1.488, 16.006], [1.982, 9.912, 11.399], [9.604, 9.07, 15.63], [3.557, 1.734, 14.96], [5.357, 1.884, 11.943], [5.967, 9.412, 14.994], [7.217, 4.062, 15.359], [9.635, 2.535, 14.26], [3.991, 8.172, 12.256], [10.114, 6.655, 14.726], [0.348, 8.023, 15.023], [4.983, 5.755, 17.239], [0.181, 5.16, 14.881], [7.636, 9.147, 17.888], [1.729, 10.106, 18.223], [5.594, 7.154, 17.944], [6.919, 0.73, 18.4]]}, "structure_after_r2SCAN": {"cell_angstrom": [10.5, 10.5, 28.0], "elements": "O Si Si O O Si Si O O Si O O Si O O O O O Si O O O O O O O O O Si O O Si O O O Si Si O O O Si O O O Si O O Si O O Si Si Si O Si O O O O Si O O Si Si Si O Si Si O O O O O O Hf O Hf Hf O O O O Hf Hf O Hf O O O O O O Hf Hf O O Hf Hf O O Hf O O Hf Hf O O O O Hf Hf O O Hf O O Hf O O O O O Hf O O Hf O Hf O Hf O O O O Hf O O O Hf O O O O Hf O O Tm Be Tm O Tm O O Be Be O O O Tm O Be O", "tags": "011101000001011010001111010101010000000011110111101000111001010111011001112211222121221112221211221122122221111211211122121212111222221211221121111111111111111111", "positions_angstrom": [[0.079, 10.281, 7.531], [7.418, 4.379, 11.468], [8.995, 6.798, 12.393], [1.061, 3.772, 9.686], [1.404, 2.57, 7.328], [6.56, 3.554, 8.874], [5.028, 10.358, 6.896], [2.867, 2.865, 5.217], [10.083, 4.404, 7.551], [9.795, 4.608, 5.94], [2.537, 8.238, 8.3], [7.635, 3.453, 10.106], [1.362, 2.436, 5.706], [6.45, 9.858, 10.731], [3.907, 0.628, 10.367], [9.0, 10.304, 5.372], [8.659, 5.378, 11.651], [5.268, 10.115, 8.475], [1.043, 3.939, 8.127], [8.203, 4.44, 5.588], [8.538, 9.245, 9.229], [8.131, 7.986, 11.637], [0.248, 2.67, 11.703], [0.731, 9.099, 9.905], [4.459, 1.349, 6.592], [0.226, 0.286, 12.16], [0.972, 0.906, 5.316], [4.097, 8.725, 10.715], [0.024, 10.211, 5.894], [1.737, 5.016, 11.952], [4.045, 9.175, 6.363], [4.4, 2.17, 10.718], [6.815, 3.069, 7.372], [0.403, 8.743, 5.373], [2.076, 5.134, 7.733], [9.358, 0.05, 8.584], [3.682, 5.298, 7.954], [0.218, 3.483, 5.179], [10.279, 6.094, 5.49], [7.656, 1.917, 5.253], [5.75, 6.037, 9.776], [2.476, 7.708, 12.198], [7.202, 3.407, 12.729], [2.997, 2.862, 11.082], [0.621, 7.326, 6.113], [4.159, 5.679, 9.499], [2.278, 2.868, 13.743], [4.98, 9.888, 10.04], [6.424, 7.516, 9.679], [2.228, 7.192, 5.902], [6.865, 1.797, 12.734], [4.264, 2.882, 6.063], [7.805, 0.562, 6.117], [8.265, 0.832, 7.663], [9.758, 1.345, 11.39], [5.222, 2.806, 9.483], [6.46, 5.157, 8.627], [6.435, 10.212, 6.113], [4.238, 3.925, 7.321], [1.445, 6.572, 11.545], [4.31, 6.599, 7.201], [1.397, 6.596, 9.94], [3.308, 7.849, 6.911], [1.525, 3.57, 11.213], [1.116, 7.872, 8.966], [9.765, 1.064, 9.789], [7.058, 3.302, 5.801], [7.476, 8.637, 10.307], [6.096, 5.336, 11.212], [5.545, 3.432, 5.184], [0.199, 7.421, 7.697], [8.232, 1.244, 11.97], [9.429, 5.434, 16.797], [2.466, 7.405, 18.025], [4.687, 3.768, 21.094], [0.805, 3.771, 22.568], [0.624, 0.634, 16.983], [2.628, 8.437, 14.462], [6.102, 5.523, 20.611], [3.573, 5.518, 20.806], [3.247, 0.266, 22.617], [10.548, 7.112, 12.076], [7.35, 2.017, 22.194], [8.719, 5.642, 18.524], [8.824, 5.518, 20.806], [7.351, 9.016, 22.195], [10.531, 0.012, 15.186], [10.193, 9.115, 17.145], [4.731, 7.328, 18.896], [8.496, 7.266, 22.618], [6.056, 3.771, 22.566], [6.1, 2.021, 20.609], [3.964, 9.07, 17.88], [2.102, 9.015, 22.196], [9.922, 7.19, 19.013], [9.83, 2.315, 16.856], [2.101, 5.517, 22.197], [4.688, 7.268, 21.096], [9.92, 0.462, 18.868], [2.514, 10.348, 13.414], [2.101, 2.017, 22.194], [0.806, 0.27, 22.568], [9.548, 3.838, 19.079], [9.938, 3.768, 21.094], [9.938, 7.269, 21.095], [0.805, 7.272, 22.57], [0.851, 2.022, 20.611], [5.12, 2.052, 16.535], [3.042, 6.52, 14.563], [9.459, 3.899, 15.465], [3.685, 5.513, 18.297], [3.574, 9.017, 20.806], [3.69, 9.394, 15.863], [8.731, 2.104, 18.52], [8.497, 0.266, 22.617], [8.921, 6.688, 13.972], [5.904, 4.002, 16.207], [4.517, 3.738, 18.915], [3.246, 7.264, 22.619], [3.573, 2.019, 20.805], [2.626, 4.72, 16.877], [8.823, 9.018, 20.806], [2.508, 4.702, 14.905], [3.247, 3.767, 22.62], [8.183, 9.105, 15.598], [9.937, 0.268, 21.093], [4.597, 0.202, 18.893], [5.58, 1.908, 18.453], [5.85, 8.674, 17.015], [4.686, 0.268, 21.094], [6.055, 0.272, 22.567], [0.852, 5.522, 20.612], [8.823, 2.019, 20.804], [6.055, 7.271, 22.57], [0.93, 8.468, 18.557], [0.852, 9.021, 20.61], [4.709, 8.466, 13.45], [4.444, 3.825, 14.822], [7.352, 5.517, 22.196], [6.102, 9.021, 20.612], [7.379, 7.06, 18.217], [7.092, 3.361, 17.94], [8.497, 3.767, 22.619], [0.894, 1.357, 13.93], [6.35, 0.918, 14.008], [2.021, 1.486, 15.832], [2.065, 9.87, 11.332], [9.871, 9.071, 15.497], [3.903, 1.711, 14.744], [5.394, 1.902, 11.946], [6.171, 9.31, 14.901], [7.523, 4.082, 15.226], [9.854, 2.501, 14.14], [4.087, 8.103, 12.142], [10.361, 6.618, 14.648], [0.601, 7.99, 14.893], [5.289, 5.758, 17.048], [0.483, 5.138, 14.723], [7.977, 9.127, 17.767], [2.064, 10.055, 18.022], [5.916, 7.129, 17.77], [7.247, 0.708, 18.207]]}, "notes_on_the_results": {"known_limit": "Where our DFT code holds a lanthanide's 4f shell in the core, it uses pslibrary's PAW files with an added f projector. That projector was set by agreement with VASP, so a repeat in VASP isn't wholly independent. "}, "run_times": ["melt and quench of 2 cells with the learned potential PET-MAD, 64 runs (162 atoms): 2,083 to 5,245 s each on 4 vCPUs (AMD EPYC, Intel Xeon).", "r²SCAN relaxation in our DFT code, 128 runs (162 atoms): 116 to 1,040 s each on 16 vCPUs (AMD EPYC, Intel Xeon).", "HSE06 single point in our DFT code, 4 runs (162 atoms): 441 to 1,067 s each on 16 vCPUs (AMD EPYC, Intel Xeon)."]}